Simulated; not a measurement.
{"formula": "Sr4HfO6", "space_group": "R-3c", "property": "lattice thermal conductivity", "of": {"temperature_K": 300}, "method": {"name": "the phonons' Boltzmann equation with three-phonon, four-phonon and isotope scattering, and wave-like tunnelling between branches, on forces from r²SCAN", "program": "The DFT code, phono3py 4.13 and FourPhonon 1.3, with our own scripts for the force constants", "known_error": "In our test of r²SCAN near 300 K on 44 crystals that are bonded in three dimensions, it lay typically 13% above single crystals' measured values and 50% above polycrystals', and one in ten was off by a factor of 2."}, "notes": ["The crystal is taken as perfectly ordered, and any mixing of its elements on one kind of site, as in a solid solution, would usually lower the conductivity, and greatly if their masses differ widely.", "The conductivity is a mean over directions, for the perfect lattice as it is at 0 K, whether or not that survives to this temperature.", "The force constants were fitted to the forces in 64 randomly displaced supercells, with Born charges found by perturbation theory with r²SCAN.", "The strongest bonds set the cubic forces' share, which says little of a loosely held atom.", "The carriers' medians are weighted by the heat that each mode carries, and that of the free path needn't be the product of the other two. These medians follow whichever modes still carry the heat, so more scattering can raise them.", "Branches are counted from the lowest at each wavevector.", "The phonons' mesh has 375 wavevectors, and a listed mode's share of the heat is that of all its equivalent wavevectors together. The modes nearest Γ also stand for the longer waves that the mesh misses, so their shares, and those of the lowest frequencies, depend on the mesh.", "Tunnelling between branches is in the conductivity, and is left out of the shares of the heat and of the medians.", "The grains' walls are taken to scatter every phonon. The values by axis within one grain have the bulk crystal's tunnelling.", "An element's sites are numbered in the order in which the structure lists them.", "Wavevectors q are in the reciprocal axes of the conventional cell.", "The values leave out spin–orbit coupling.", "The remaining notes are on the crystal's structure and ground state.", "The gap in r²SCAN is typically 20 to 30% too narrow, by our tests."], "structure": {"cell": {"a": 9.924, "c": 12.12}, "sites": [["Sr", "6a", 0, 0, 0.25], ["Sr", "18e", 0.3572, 0, 0.25], ["Hf", "6b", 0, 0, 0], ["O", "36f", 0.0271, 0.1838, 0.3984]], "relaxed_in": "r²SCAN", "starting_structure": "a calculated one from the Alexandria database"}, "values": {"conductivity_W_per_m_K": 2.9, "conductivity_by_axis_W_per_m_K": {"a": 2.5, "b": 2.5, "c": 3.8}, "isotopically_pure_conductivity_W_per_m_K": 2.9, "conductivity_in_100_nm_grains_W_per_m_K": 2.3, "conductivity_by_axis_within_one_100_nm_grain_W_per_m_K": {"a": 2.0, "b": 2.0, "c": 3.0}, "frequency_below_which_heat_is_carried_in_100_nm_grains_cm-1": {"50%": 68, "90%": 242}, "percent_of_heat_by_the_lowest_three_branches_in_100_nm_grains": 55, "lattice_thermal_diffusivity_mm2_per_s": 1.3, "isochoric_heat_capacity_MJ_per_m3_K": 2.27, "heat_carriers": {"median_free_path_nm": 20, "median_speed_km_per_s": 2.6, "median_lifetime_ps": 6.5, "percent_of_heat_capacity_that_carries_half_the_heat": 0.84}, "frequency_below_which_heat_is_carried_cm-1": {"50%": 53, "90%": 180}, "percent_of_heat_by_frequency_cm-1": {"0 to 50": 48, "50 to 100": 27, "100 to 150": 12, "150 to 200": 4, "200 to 250": 2, "250 to 300": 2, "over 300": 5}, "percent_of_heat_by_branch": {"1": 20, "2": 23, "3": 22, "4": 6, "5": 2, "6": 1, "7 to 66": 28}, "modes_that_carry_the_most_heat": [{"branch": 3, "at": "q = (1/5, 0, 0)", "equivalent_wavevectors": 6, "frequency_cm-1": 38, "speed_km_per_s": 4.7, "lifetime_ps": 18, "percent_of_heat": 6.0}, {"branch": 3, "at": "q = (0, 0, 1/5)", "equivalent_wavevectors": 2, "frequency_cm-1": 34, "speed_km_per_s": 6.1, "lifetime_ps": 35, "percent_of_heat": 4.6}, {"branch": 1, "at": "q = (1/5, 0, 0)", "equivalent_wavevectors": 6, "frequency_cm-1": 20, "speed_km_per_s": 2.6, "lifetime_ps": 38, "percent_of_heat": 4.0}, {"branch": 2, "at": "q = (1/5, 0, 1/5)", "equivalent_wavevectors": 6, "frequency_cm-1": 31, "speed_km_per_s": 3.1, "lifetime_ps": 27, "percent_of_heat": 3.2}, {"branch": 3, "at": "q = (0, 1/5, 1/5)", "equivalent_wavevectors": 6, "frequency_cm-1": 48, "speed_km_per_s": 5.1, "lifetime_ps": 9.8, "percent_of_heat": 3.1}, {"branch": 2, "at": "q = (0, 1/5, 1/5)", "equivalent_wavevectors": 6, "frequency_cm-1": 31, "speed_km_per_s": 3.1, "lifetime_ps": 25, "percent_of_heat": 2.9}, {"branch": 3, "at": "q = (1/5, 0, 1/5)", "equivalent_wavevectors": 6, "frequency_cm-1": 50, "speed_km_per_s": 5.1, "lifetime_ps": 9.0, "percent_of_heat": 2.8}, {"branch": 2, "at": "q = (1/5, 0, 0)", "equivalent_wavevectors": 6, "frequency_cm-1": 23, "speed_km_per_s": 2.9, "lifetime_ps": 21, "percent_of_heat": 2.6}], "heat_capacity_weighted_anharmonic_linewidth_percent_of_frequency": 2.8, "cubic_forces_at_classical_thermal_displacements_percent_of_harmonic": 16, "four_phonon_percent_of_heat_carrying_phonons_scattering": 8, "tunnelling_percent_of_conductivity": 15}, "ground_state": {"method": "r²SCAN", "program": "dft", "energy_above_hull_meV_per_atom": 66, "magnetic_order": "none"}, "notes_on_the_results": {"notes": ["The conductivity would be 8% higher without four-phonon scattering, and unchanged in the relaxation-time approximation.", "Our own correction for the longest sound waves, which phono3py's mesh samples poorly, gives 12% of the conductivity.", "Tunnelling isn't calculated again for the mean values without four-phonon scattering, with one isotope of each element and in grains, but is held at 0.44 W/(m K).", "By the fitted force constants, the lowest optical mode at Γ is 70 cm⁻¹, moving the atoms mostly perpendicular to c, with 85% of its kinetic energy on Sr (60% on Sr1 and 25% on Sr2) and 15% on O; and the lowest mode of the waves that double the cell, at q = (1/2, 0, 1/2), is 53 cm⁻¹, moving the atoms mostly perpendicular to c, with 68% of its kinetic energy on Sr (41% on Sr2 and 28% on Sr1), 19% on Hf and 13% on O.", "A separate calculation of its harmonic spectrum, by frozen waves, found no imaginary mode at its own wavevectors."]}, "run_times": {"this_property": ["Drawing of randomly displaced supercells: 3 s on 4 vCPUs (AMD EPYC).", "r²SCAN single point, 68 runs: from 9 s (66 atoms, 4 k-points) to 43 s (110 atoms, 4 k-points) on 16 vCPUs (AMD EPYC), summing to 22 min.", "r²SCAN DFPT permittivity and Born charges with their ground state (22 atoms, 32 k-points, further k-points of its own for the field's response): 16 s on 16 vCPUs (AMD EPYC).", "phono3py and FourPhonon, phonon Boltzmann transport with three-phonon scattering and randomly sampled four-phonon processes, after a fit of force constants to given forces (22 atoms, 375 three-phonon q-points): 6.3 min on 16 vCPUs (AMD EPYC).", "Together these used 7.5 vCPU-hours."]}}